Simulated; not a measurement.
{"formula": "MgCr2HfS6", "space_group": "R3", "property": "band gap", "method": {"name": "HSE06, without phonons or spin–orbit coupling, but for the values that name the coupling", "program": "dft", "known_error": "In our tests on 44 magnetic insulators of 3d metals, HSE06 missed the measured gap, mostly an edge of absorption, by 0.7 eV on average, and was usually too wide."}, "notes": ["The least direct gap is taken within one spin.", "HSE06 can open a false gap in a magnetic chalcogenide, pnictide or intermetallic compound of V, Cr, Fe, Co or Ni that is really a metal, or make a real gap far too wide: in one of our tests three times the measured one.", "That is with the moments along c, and is only an estimate, since a magnet's band edges may be other states in the two methods.", "Coordinates of k are in the reciprocal axes of the conventional cell.", "The remaining notes are on the crystal's structure and ground state.", "r²SCAN can choose the wrong magnetic order, or give one to a crystal that really has none."], "structure": {"cell": {"a": 6.219, "c": 16.893}, "sites": [["Mg", "3a", 0, 0, 0], ["Cr", "3a", 0, 0, 0.1939], ["Cr", "3a", 0, 0, 0.6942], ["Hf", "3a", 0, 0, 0.5038], ["S", "9b", 0.0306, 0.3469, 0.7689], ["S", "9b", 0.0358, 0.6895, 0.2691]], "relaxed_in": "r²SCAN", "starting_structure": "a calculated one from the Alexandria database"}, "values": {"band_gap_eV": 1.48, "gap_type": "indirect", "valence_top_at": "Γ", "conduction_bottom_at": "zone-boundary point k = (0, 0.5, 1)", "least_direct_gap_eV": 1.8, "least_direct_gap_at": "Γ", "band_gap_with_spin_orbit_eV": 1.47}, "ground_state": {"method": "r²SCAN", "program": "dft", "energy_above_hull_meV_per_atom": 91, "band_gap_eV": 0.99, "band_gap_with_spin_orbit_eV": 0.98, "magnetic_order": "ferromagnetic"}, "notes_on_the_results": {"notes": ["Both edges belong to the majority spin.", "The gap with spin–orbit coupling is HSE06's, less the 0.01 eV that the coupling takes from the gap in r²SCAN on this structure."]}, "run_times": {"this_property": ["HSE06 single point with band energies, 2 runs (10 atoms, 50 k-points, bands at 3 k-points, spin-polarised): 53 to 56 s each on 16 vCPUs (AMD EPYC).", "PBEsol+U single point, 6 runs (10 atoms, 16 k-points, spin-polarised): 5 to 11 s each on 4 vCPUs (AMD EPYC), summing to 51 s.", "PBEsol+U search for the lowest filling of the orbitals (10 atoms, 16 k-points, spin-polarised, light settings): 7 s on 4 vCPUs (AMD EPYC).", "Together these used 33 vCPU-minutes."]}}